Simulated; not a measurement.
{"formula": "YMg3Ag4", "space_group": "P4/mmm", "property": "electric field gradients and quadrupole couplings", "method": {"name": "r²SCAN", "program": "dft", "known_error": "In our tests on 74 crystals, 83 quadrupole couplings of various elements lay typically 10% from the measured ones, and within 25% four times in five, though small ones can be far off."}, "notes": ["The gradients are for atoms at rest. Vzz is the tensor's principal value of largest size. A coupling is the size of eQVzz/h, for the isotope's tabulated quadrupole moment Q (Stone, IAEA, INDC(NDS)-0833, 2021). A site's number counts its element's sites in the structure's order."], "caution": "Some of these results are doubtful; see the notes after them.", "values": {"sites": {"Y": {"Vzz_1e21_V_per_m2": -1.35, "asymmetry": 0.0}, "Mg1": {"Vzz_1e21_V_per_m2": -0.5, "asymmetry": 0.0, "Vzz_axis": "along c", "isotope": "25Mg", "quadrupole_coupling_size_MHz": 2.42, "highest_NQR_line_MHz": 0.727}, "Mg2": {"Vzz_1e21_V_per_m2": 0.51, "asymmetry": 0.0, "Vzz_axis": "along c", "isotope": "25Mg", "quadrupole_coupling_size_MHz": 2.48, "highest_NQR_line_MHz": 0.743}, "Mg3": {"Vzz_1e21_V_per_m2": 0.59, "asymmetry": 0.0, "Vzz_axis": "along c", "isotope": "25Mg", "quadrupole_coupling_size_MHz": 2.84, "highest_NQR_line_MHz": 0.852}, "Ag": {"Vzz_1e21_V_per_m2": 0.73, "asymmetry": 0.28}}}, "structure": {"cell": {"a": 4.784, "c": 6.908}, "sites": [["Y", "1a", 0, 0, 0], ["Mg", "1b", 0, 0, 0.5], ["Mg", "1c", 0.5, 0.5, 0], ["Mg", "1d", 0.5, 0.5, 0.5], ["Ag", "4i", 0, 0.5, 0.2699]], "relaxed_in": "r²SCAN", "starting_structure": "a calculated one from the Alexandria database"}, "ground_state": {"method": "r²SCAN", "program": "dft", "energy_above_hull_meV_per_atom": 38, "magnetic_order": "none"}, "notes_on_the_results": {"notes": ["At Mg1, a coarser mesh of k-points changes the gradient by 5%.", "At Y and Ag, a coarser mesh of k-points may change the gradient by up to a quarter, or by 0.04 × 10²¹ V/m² where it is small."]}, "run_times": {"this_property": ["r²SCAN single point with electric field gradients (8 atoms, 2,592 k-points): 13 s on 16 vCPUs (AMD EPYC).", "r²SCAN single point with electric field gradients (8 atoms, 1,210 k-points): 25 s on 4 vCPUs (AMD EPYC).", "Together these used 5.1 vCPU-minutes."]}}